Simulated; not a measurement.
{"formula": "Ti4Sb3", "space_group": "I-43d", "property": "orbital make-up of the electronic states", "method": {"name": "r²SCAN, with Löwdin's projections of the states", "program": "our DFT code", "known_error": "In our tests on 61 crystals, our DFT code and VASP agreed within 0.05 eV on a centre and 1 point on a share nine times in ten, but another choice of orbitals often changes a share by 10 to 60% of itself, and typically moves a centre by 0.1 eV, or by 0.3 for an early metal's d and 0.7 for a metal's p."}, "notes": ["Our DFT code projects the states on free atoms' orbitals, made orthogonal by Löwdin's method, and our own script averages over energy, so counts and shares are approximate.", "A shell's centre is the mean energy of the middle 80% of its filled states, over all its element's atoms, and its marks are the means around their 10% and 90% points. Its count includes its share of the bonds, so a formally empty shell has one too.", "Energies are from the Fermi level, and states are counted down to −17 eV. A shell may have gaps between its marks, so its centre is a mean and needn't be a level. Weight in a distant band can pull a mark far out, and the centre too.", "Densities of states are of both spins, and are converged to about 5%, except beside narrow peaks and in dips. Those at the Fermi level are averaged over about 0.1 eV, so beside a steep edge they take in its tail.", "The rest of the states lies in shells that aren't named, such as most elements' outer s, or in no orbital, as between the atoms. Most metals' empty p shells aren't projected on, so their neighbours' counts and shares take in part of that weight.", "These states are calculated without spin–orbit coupling, which would split Sb 5p."], "values": {"filled_shells": {"Ti 3d": {"electrons_per_atom": 3.1, "centre_eV": -1.77, "lower_mark_eV": -5.1, "upper_mark_eV": -0.3}, "Sb 5s": {"electrons_per_atom": 1.5, "centre_eV": -10.38, "lower_mark_eV": -11.4, "upper_mark_eV": -8.2}, "Sb 5p": {"electrons_per_atom": 3.8, "centre_eV": -3.75, "lower_mark_eV": -5.6, "upper_mark_eV": -2.1}}, "states_at_the_fermi_level_per_eV_per_atom": 0.88, "mean_states_per_eV_per_atom_in_ranges_from_the_fermi_level": {"−1.5 to 0 eV": 0.68, "−0.3 to 0 eV": 0.6, "0 to 0.3 eV": 1.16, "0 to 1.5 eV": 1.21}, "shares_at_the_fermi_level_percent": {"Ti 3d": 87, "Sb 5p": 7, "Sb 5s": 1, "the rest": 6}, "states_at_the_fermi_level_per_eV_per_atom_of_its_element": {"Ti 3d": 1.33, "Sb 5s": 0.013, "Sb 5p": 0.15}}, "structure": {"cell": {"a": 8.19}, "sites": [["Ti", "16c", 0.082, 0.082, 0.082], ["Sb", "12a", 0.375, 0, 0.25]], "relaxed_in": "r²SCAN", "starting_structure": "a calculated one, made by putting other elements into a structure from the Materials Project or the Crystallography Open Database and relaxing it with the learned potential PET-OMat"}, "ground_state": {"method": "r²SCAN", "program": "our DFT code", "energy_above_hull_meV_per_atom": 30, "magnetic_order": "none"}, "notes_on_the_results": {"notes": ["Within 1.5 eV of the Fermi level the density of states, per eV and atom and averaged over about 0.1 eV, is highest (2.42) at the upper end of that range. Within 1.5 eV of the Fermi level it is lowest (0.044) at −1.25 eV."]}, "run_times": {"this_property": ["Our DFT code, r²SCAN single point with density of states (14 atoms, 6×6×6 k-mesh, 12×12×12 k-mesh for the density of states): 32 s on 16 vCPUs (AMD EPYC)."]}}